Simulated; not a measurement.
{"formula": "HfTa2Nb2", "space_group": "R-3m", "property": "plasma frequency and Fermi velocity", "method": {"name": "r²SCAN", "program": "The DFT code and BoltzTraP2 26.3.1", "known_error": "In our tests on 28 metals, its plasma frequencies missed the measured ones by 13% in the median and were mostly too high, most of all in the magnets Fe and FeSn, at 1.7 and 2.6 times the measured."}, "notes": ["BoltzTraP2 interpolated the bands from 4613 irreducible k-points. The sums over the Fermi surface are at 300 K, without spin–orbit coupling. The plasma frequency is Drude's, unscreened. All electrons are taken to have one mean free path λ, which isn't calculated. Correlations that make electrons heavier are left out."], "values": {"plasma_frequency_eV": 5.22, "rms_fermi_velocity_1e5_m_per_s": 3.66, "resistivity_times_mean_free_path_1e-16_ohm_m2": 7.38, "lowest_plasma_frequency_eV": 4.85, "highest_plasma_frequency_eV": 5.4, "resistivity_times_mean_free_path_along_best_axis_1e-16_ohm_m2": 6.95, "resistivity_times_mean_free_path_along_worst_axis_1e-16_ohm_m2": 8.44}, "structure": {"cell": {"a": 4.745, "c": 14.414}, "sites": [["Hf", "3a", 0, 0, 0], ["Ta", "6c", 0, 0, 0.205], ["Nb", "6c", 0, 0, 0.4072]], "relaxed_in": "r²SCAN", "starting_structure": "a calculated one from the Alexandria database"}, "ground_state": {"method": "r²SCAN", "program": "dft", "energy_above_hull_meV_per_atom": 47, "magnetic_order": "none"}, "notes_on_the_results": {"notes": ["The plasma frequency is 5.40 eV in the ab plane and 4.85 along c, with a root mean square of 5.22. On their own k-mesh, these sums have 1.46 states per eV and atom at the Fermi level.", "The resistivity times λ is 6.95 × 10⁻¹⁶ Ω m² in the ab plane and 8.44 along c, with a harmonic mean of 7.38."]}, "run_times": {"this_property": ["r²SCAN single point with band energies, 6 runs (5 atoms, 675 k-points): from 13 s (bands at 94 k-points) to 22 s (bands at 320 k-points) on 4 vCPUs (AMD EPYC), summing to 2.0 min.", "r²SCAN single point with band energies, 4 runs (5 atoms, 675 k-points): from 9 s (bands at 627 k-points) to 24 s (bands at 2,307 k-points) on 16 vCPUs (AMD EPYC), summing to 67 s.", "BoltzTraP2, band interpolation and Boltzmann transport, 4 runs (5 atoms, 7 bands): from 4 s (94 irreducible k-points) to 15 s (1,633 irreducible k-points) on 4 vCPUs (AMD EPYC), summing to 33 s.", "BoltzTraP2, band interpolation and Boltzmann transport (5 atoms, 7 bands, 4,613 irreducible k-points): 81 s on 32 vCPUs (Intel Xeon).", "Together these used 71 vCPU-minutes."]}}